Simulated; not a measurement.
{"formula": "Sr6ZrO8", "space_group": "Fm-3m", "property": "point defect", "of": {"defect": "Al on Zr's site"}, "method": {"name": "HSE06 supercell at one k-point, with the atoms held where r²SCAN left them after a search in PBEsol, and corrected for its size", "program": "VASP 6.6.1, with our DFT code for the band gap and the permittivities, and pydefect 0.10.1 for the correction", "known_error": "Only two deep acceptors' levels were checked, which were 0.06 and 0.13 eV deeper than measured; it binds localised holes less deeply than our study in r²SCAN, by up to 2 eV in the widest gaps."}, "notes": ["The remaining notes are on the crystal's structure and ground state.", "The gap in r²SCAN is typically 20 to 30% too narrow, by our tests."], "caution": "Some of these results are doubtful; see the notes after them.", "values": {"stable_charges": null, "transition_levels": null}, "structure": {"cell": {"a": 10.145}, "sites": [["Sr", "24d", 0, 0.25, 0.25], ["Zr", "4a", 0, 0, 0], ["O", "8c", 0.25, 0.25, 0.25], ["O", "24e", 0.211, 0, 0]], "relaxed_in": "r²SCAN", "starting_structure": "a calculated one from the Alexandria database"}, "ground_state": {"method": "r²SCAN", "program": "our DFT code", "energy_above_hull_meV_per_atom": 19, "magnetic_order": "none"}, "notes_on_the_results": {"notes": ["Charges from +3 to −1 were calculated, in a supercell of 60 atoms whose images lie 10.1 Å apart. There, at one mean-value k-point, away from Γ, VASP relaxed 18 defect structures with PBEsol, and then, with r²SCAN, the best at each charge that the defect held. A relaxation stops, often at its first step in the second functional, once it is predicted to gain under 4 meV more in the first or 8 meV in the second, and that gain is counted. One that runs out of steps may have up to 50 meV left. The size correction (after Kumagai and Oba) uses a static permittivity of 13.7.", "VASP then ran HSE06 on five of the defect's structures and on the perfect cell, with the atoms held. Those are the states that were stable in r²SCAN or might become so, and the hybrid hasn't tested any other charge. The valence-band top is the perfect cell's highest level, moved by r²SCAN's step from its k-point to the true top, and the gap of 5.3 eV is HSE06's by our DFT code.", "Its levels in HSE06 aren't settled, since not every run finished soundly.", "Counting from the valence-band top, the study from r²SCAN's energies, in the same gap, has (+2/+1) at 0.66 eV; (+1/0) unsettled at 0.69 eV; (0/−1) at 1.64 eV. That study's energy at a charge of 0 isn't plain r²SCAN's, whose self-interaction tends to spread a carrier. The trapped hole's energy is taken from its orbital, as calculated in the same structure without that carrier. Not all of that study's levels are settled.", "These further numbers aren't settled. By HSE06's own states, at +1, 0 and −1, the metastable (0/−1) lies 1.19 eV above the valence-band top, and (+1/−1) lies 1.27 eV above the valence-band top."]}, "run_times": {"this_property": ["Our DFT code, r²SCAN single point (15 atoms, 4×4×4 k-mesh): 7 s on 4 vCPUs (Intel Xeon 6975P-C).", "Our DFT code, HSE06 single point with band energies (15 atoms, 3×3×3 k-mesh, bands at 1 k-point): 19 s on 16 vCPUs (AMD EPYC).", "Our DFT code, r²SCAN single point with band energies (15 atoms, 4×4×4 k-mesh, bands at 4 k-points): 6 s on 4 vCPUs (Intel Xeon).", "Our DFT code, r²SCAN DFPT Γ-point phonons, permittivity and Born charges with their ground state (15 atoms, 4×4×4 k-mesh, further k-points of its own for the field's response): 73 s on 4 vCPUs (AMD EPYC 9R45).", "pydefect, finite-size charge corrections, 28 runs: 2 s each on 4 vCPUs, summing to 56 s.", "Its runs, timed or not, include those on the perfect crystal, and the semilocal search for the defect's structures."]}}